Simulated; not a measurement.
{"formula": "WMoCr14", "space_group": "P4/mmm", "property": "relaxed structure and formation energy", "method": {"name": "r²SCAN", "program": "dft", "known_error": "On magnetic metals in our tests, it missed measured formation enthalpies by 0.08 eV per atom and volumes by 2% on average. Its competing phases and elements may have used any of our builds. Put on one zero, their energies agreed within 0.13 meV per atom in nine of ten, but about one magnetic run in fifty ended in another state."}, "notes": ["A learned potential took the relaxation's first steps, and DFT finished it. No distortion of lower symmetry was looked for, except any that an order of spins or orbitals brings, so the crystal may be unstable against one.", "The values with spin–orbit coupling rest on a further run, with no atom moved and the spins started along c. All the others leave it out.", "The hull is built from a list of measured and predicted phases of these elements, in the same method. Most of those were relaxed by a learned potential and then loosely by DFT, which in a few left the potential's cell as it was.", "In our tests the cohesive energies of 22 transition metals missed by 0.4 eV per atom on average, and a compound carries its elements' errors in proportion.", "The states at the Fermi level are averaged over about 0.1 eV.", "A label such as Cr1 counts that element's sites, in the structure's order.", "The formation energy is relative to bcc W, bcc Mo and antiferromagnetic bcc Cr.", "Our list of phases has no other structure of this formula, so none was compared.", "r²SCAN puts the magnetic metals Cr, Fe and Co too low in energy beside many of their compounds, so one that has been made can seem unstable, most of all where that element is among its competing phases. In our tests, the formation energies of CoSb, Co₂P, Zr₂Co, HfCo₂, FeGe, FeSi and Cr₃Si lay about 0.1 to 0.2 eV per atom above measured ones, but those of Pt's alloys with Cr or Fe (CrPt₃, FePt, FePt₃ and Fe₃Pt) lay about as far below.", "The magnetic orders were compared without spin–orbit coupling, which is strong on W, and can change which is lowest.", "r²SCAN can give a metal moments that are too large, or that the real one lacks, and can choose the wrong order.", "r²SCAN's large moments on Cr made several metals' volumes over 5% too large in our tests."], "structure": {"cell": {"a": 5.96, "c": 5.958}, "sites": [["W", "1a", 0, 0, 0], ["Mo", "1c", 0.5, 0.5, 0], ["Cr", "1b", 0, 0, 0.5], ["Cr", "1d", 0.5, 0.5, 0.5], ["Cr", "2e", 0, 0.5, 0.5], ["Cr", "2f", 0, 0.5, 0], ["Cr", "8r", 0.2501, 0.2501, 0.2514]], "relaxed_in": "r²SCAN", "before_relaxation": {"source": "a calculated one from the Alexandria database", "space_group": "P4/mmm", "cell": {"a": 5.83, "c": 5.838}, "sites": [["W", "1a", 0, 0, 0], ["Mo", "1c", 0.5, 0.5, 0], ["Cr", "1b", 0, 0, 0.5], ["Cr", "1d", 0.5, 0.5, 0.5], ["Cr", "2e", 0, 0.5, 0.5], ["Cr", "2f", 0, 0.5, 0], ["Cr", "8r", 0.2505, 0.2505, 0.256]]}}, "values": {"formation_energy_eV_per_atom": 0.068, "energy_above_hull_meV_per_atom": 69, "cohesive_energy_eV_per_atom": 3.83, "band_gap_eV": 0.0, "states_at_fermi_level_per_eV_per_atom": 0.15, "unenhanced_sommerfeld_coefficient_mJ_per_K2_per_mol_of_atoms": 0.35, "density_g_per_cm3": 7.91, "volume_Å3_per_atom": 13.23, "magnetic_order": "ferrimagnetic", "kind_of_order_is_decided_in_this_method": true, "net_moment_μB_per_formula_unit": 0.11, "formation_energy_with_spin_orbit_eV_per_atom": 0.07, "band_gap_with_spin_orbit_eV": 0.0, "states_at_fermi_level_with_spin_orbit_per_eV_per_atom": 0.14, "dimensions_of_bonding": 3, "is_polar": false, "nearest_neighbours_Å": {"Cr–Cr": 2.58, "Mo–Cr": 2.58, "W–Cr": 2.59}, "neighbours": {"W": "14 Cr (8 at 2.59 and 6 at 2.98 Å)", "Mo": "14 Cr (8 at 2.58 and 6 at 2.98 Å)", "Cr1": "12 Cr (8 at 2.58 and 4 at 2.98 Å) and 2 W at 2.98 Å", "Cr2": "12 Cr (8 at 2.58 and 4 at 2.98 Å) and 2 Mo at 2.98 Å", "Cr3": "14 Cr (8 at 2.58 and 6 at 2.98 Å)", "Cr4": "10 Cr (8 at 2.59 and 2 at 2.98 Å), 2 W at 2.98 Å and 2 Mo at 2.98 Å", "Cr5": "12 Cr (6 at 2.58 to 2.59 and 6 at 2.96 to 3.00 Å), 1 Mo at 2.58 Å and 1 W at 2.59 Å"}, "lowest_mixture_of_other_formulas": [{"formula": "Cr", "share_of_atoms": 0.875}, {"formula": "WMo", "space_group": "Pm-3m", "share_of_atoms": 0.125, "formation_energy_eV_per_atom": -0.008, "structure_is_from": "OQMD"}], "energy_above_that_mixture_meV_per_atom": 69}, "run_times": {"relaxation_and_ground_state": ["The learned potential PET-OMat, first guess at the structure, which DFT may not use (16 atoms): 7 s on 4 vCPUs (Intel Xeon).", "r²SCAN single point, 5 runs (16 atoms, spin-polarised): from 2.9 min (48 k-points) to 9.1 min (200 k-points, light settings) on 4 vCPUs (Intel Xeon), summing to 32 min.", "r²SCAN single point (16 atoms, 256 k-points, spin-polarised, light settings): 1.8 min on 16 vCPUs (AMD EPYC).", "r²SCAN relaxation, 3 runs (16 atoms, 200 k-points): from 8 s (6 steps) to 16 s (spin-polarised, 6 steps) on 16 vCPUs, summing to 37 s.", "r²SCAN single point, 42 runs (16 atoms, light settings): from 19 s (250 k-points) to 2.1 min (250 k-points, spin-polarised) on 4 vCPUs (Intel Xeon), summing to 44 min.", "r²SCAN single point, 64 runs: from 10 s (16 atoms, 250 k-points, spin-polarised, light settings) to 2.7 min (32 atoms, 5×5×5 k-mesh, spin-polarised, light settings) on 16 vCPUs, summing to 27 min.", "r²SCAN single point with band energies (16 atoms, 1,008 k-points, bands at 123 k-points, spin-polarised): 37 s on 16 vCPUs (AMD EPYC).", "r²SCAN single point with density of states (16 atoms, 5×5×5 k-mesh, 10×10×10 k-mesh for the density of states, spin-polarised): 16 s on 16 vCPUs (AMD EPYC).", "r²SCAN+SOC single point with density of states (16 atoms, 5×5×5 k-mesh, 10×10×10 k-mesh for the density of states): 50 s on 16 vCPUs (AMD EPYC).", "Together these used 14 vCPU-hours."]}}